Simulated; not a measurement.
{"material": "amorphous SiO₂/largely crystalline HfO₂ with an oxide layer of Na", "family": "dipole layers between amorphous silica and largely crystalline hafnia", "design": {"dopant": "Na", "codopant": null, "share": 50}, "added_cations_1e14_per_cm2": {"Na": 7.26}, "method": "Learned potentials made this structure. NEP89 quenched the two films, and PET-MAD relaxed them, and then, with every mass set to 25 u, melted the middle of the stack at 5000 K, held it at 3200 K for 4.5 ps, cooled it to 1400 K in 9 ps and then to 100 K, and relaxed it. r²SCAN at 500 eV (PAW, Γ point, dipole correction) then relaxed it for up to 12 steps, towards 0.12 eV/Å. Atoms tagged 0 stayed where the potentials put them, and those tagged 2 moved as one body. The undoped stacks' and crystalline oxides' values were calculated beforehand in the DFT code, with the same PAW files. A threshold shift is the vacuum step of a blank, which is the same stack with a layer of HfO₂, less this stack's.", "check_against_measurements": "This method missed its check: for six elements, differences between mean shifts were 0.32 V off, where 0.25 was allowed and predicting no change gives 0.44. That supports a large change's direction, and not its size. The other quantities are unchecked. No measured shift was compared for Na.", "limits": "There is no silicon channel, gate metal or fixed charge, and the layer was put at the interface by hand. The potentials have no explicit long-range electrostatics. PET-MAD's energies favour large dipoles more than r²SCAN's do, so it probably exaggerates differences between layers. The slab's free faces can set its gap. The melt's height is fixed by an assumed volume for each oxide, which the added thickness mostly repeats.", "note": "This is one small glass. Its step scatters from glass to glass by 0.6 to 1.2 V, depending on the layer, so only the mean of many is a prediction. A state's shares are as the DFT code divides it among the atoms, and another division would give other shares.", "zero_of_the_shifts": "The blank only adds HfO₂ to HfO₂, which should shift nothing, yet its vacuum step lies 0.26 ± 0.05 V from that of the stack with no layer, for an unknown cause. So the zero of these shifts is unsure by about that much, and those from the blank were mostly more negative than the measured ones.", "threshold_shift_of_all_cells_V": {"mean": -1.595, "standard_error": 0.097, "cells": 127, "mean_from_the_stack_with_no_layer": -1.33}, "r2SCAN": {"vacuum_step_hafnia_less_silica_eV": -0.156, "slab_gap_eV": 3.745, "highest_filled_state_shares": {"O": 0.94, "Si": 0.03, "Hf": 0.0, "Na": 0.03}, "lowest_empty_state_shares": {"O": 0.62, "Si": 0.23, "Hf": 0.04, "Na": 0.11}, "threshold_shift_V": -1.393, "largest_force_left_eV_per_angstrom": 0.107, "dopants": {"Na": {"effective_coordination_number": 3.48, "oxygen_bond_angstrom": 2.324, "share_of_its_oxygens_on_Si": 0.67, "share_of_its_oxygens_on_Hf": 0.46}}, "Si_O_Si_bridges": 43, "oxygens_on_one_Si": 10, "O_O_bonds": 0}, "structure_from_the_learned_potentials": {"cell_angstrom": [10.5, 10.5, 28.0], "elements": "O O Si O O O O O O O Si O O O Si Si O O Si Si O O Si Si O O Si O Si Si O Si Si Si Si Si O Si Si O Si O Si O O O O O Si O O O O O O Si O O O O O O O Si O O Si O O O O O Hf O O Hf O O O O O Hf Hf Hf O Hf O O O O Hf O O O Hf O O Hf Hf O O O O O O O Hf O O O Hf Hf Hf O O O O O O O O Hf O O O Hf Hf Hf O Hf O Hf O O Hf O O O O Hf Hf Hf O O Na Na Na Na Na Na O O O O Na Na", "tags": "010111010010110100001001011111000111000000000101000011110111110111111000211212212211112222212211112211211212211121122121221121121222211211221221111111111111", "positions_angstrom": [[8.918, 8.432, 8.298], [4.423, 8.4, 11.783], [9.775, 1.052, 7.064], [0.805, 8.834, 12.918], [8.028, 6.655, 10.057], [5.511, 0.245, 10.969], [4.837, 8.443, 7.896], [9.017, 10.159, 12.848], [6.283, 1.078, 8.512], [0.777, 1.049, 6.477], [4.419, 6.824, 11.475], [5.702, 6.305, 5.468], [0.503, 0.226, 10.985], [4.998, 6.557, 9.933], [7.134, 6.383, 6.34], [5.17, 5.47, 14.187], [3.78, 4.45, 5.213], [2.109, 9.531, 5.352], [1.842, 8.138, 6.194], [5.511, 2.351, 7.866], [9.718, 8.46, 10.865], [2.535, 3.349, 7.166], [4.111, 5.93, 5.863], [8.471, 5.093, 10.172], [6.579, 3.515, 7.643], [6.464, 4.545, 14.438], [0.529, 1.329, 9.834], [7.753, 1.574, 10.654], [10.249, 9.625, 12.008], [8.515, 8.244, 9.829], [4.159, 5.885, 7.487], [8.142, 3.76, 7.366], [2.794, 3.078, 8.736], [2.647, 4.466, 15.547], [2.728, 4.46, 11.35], [10.449, 3.757, 11.595], [8.94, 2.442, 6.765], [2.239, 0.499, 6.05], [9.228, 8.556, 6.707], [8.087, 7.658, 5.938], [5.133, 6.892, 8.33], [8.111, 5.044, 6.34], [3.501, 2.99, 5.902], [4.367, 2.756, 8.935], [4.866, 2.257, 6.392], [0.042, 2.758, 10.381], [2.849, 6.98, 5.544], [3.924, 3.571, 11.768], [3.508, 9.333, 8.225], [3.264, 0.193, 7.331], [6.653, 6.576, 7.882], [2.259, 8.384, 7.762], [7.396, 9.439, 9.974], [9.881, 5.17, 10.988], [1.354, 4.172, 12.248], [4.085, 9.968, 11.264], [0.204, 7.961, 6.25], [2.393, 4.303, 9.721], [3.36, 0.17, 12.442], [3.463, 4.826, 17.009], [2.936, 6.122, 11.491], [1.844, 3.065, 15.558], [8.663, 4.085, 8.876], [6.772, 0.45, 9.978], [3.428, 9.697, 9.781], [7.487, 4.154, 11.119], [7.853, 2.685, 11.869], [1.975, 1.734, 9.192], [9.319, 3.089, 12.561], [9.102, 10.183, 6.455], [2.8, 1.732, 5.119], [9.939, 0.973, 8.684], [10.324, 8.131, 22.454], [6.922, 10.45, 17.205], [6.728, 2.577, 17.151], [6.823, 2.883, 22.456], [1.363, 2.778, 18.674], [1.576, 4.176, 22.828], [3.323, 1.408, 21.067], [5.37, 8.02, 18.4], [10.322, 9.382, 20.87], [3.324, 2.882, 22.454], [5.124, 1.249, 17.481], [10.303, 9.184, 18.612], [1.46, 8.067, 18.983], [4.944, 6.372, 17.296], [8.574, 1.737, 22.881], [3.323, 6.659, 21.069], [6.825, 6.658, 21.068], [8.572, 9.426, 22.828], [8.574, 5.546, 21.356], [8.623, 0.124, 19.208], [10.324, 6.66, 21.065], [1.572, 1.735, 22.879], [1.751, 1.238, 17.457], [6.677, 5.344, 17.264], [5.046, 10.477, 19.178], [10.296, 4.147, 18.809], [3.324, 8.132, 22.456], [5.073, 1.736, 22.88], [5.278, 1.459, 15.363], [8.55, 8.139, 18.649], [10.323, 1.409, 21.068], [1.753, 5.812, 15.436], [5.09, 6.66, 15.27], [5.074, 6.986, 22.88], [6.766, 2.673, 15.011], [6.823, 9.381, 20.872], [10.323, 4.133, 20.874], [10.361, 0.34, 17.104], [6.932, 9.224, 18.822], [8.5, 1.269, 17.355], [6.825, 8.131, 22.455], [3.275, 10.337, 17.131], [8.614, 2.042, 15.488], [5.069, 4.176, 22.829], [8.57, 4.178, 22.83], [3.447, 2.303, 17.42], [6.824, 1.409, 21.068], [5.183, 2.758, 19.038], [8.576, 6.985, 22.881], [5.073, 0.295, 21.355], [8.768, 2.824, 18.544], [1.634, 0.083, 19.133], [3.323, 4.132, 20.87], [3.38, 3.793, 18.809], [6.868, 4.02, 18.715], [1.572, 0.296, 21.353], [4.919, 5.292, 19.177], [5.073, 5.546, 21.356], [5.073, 9.426, 22.829], [8.572, 0.297, 21.355], [6.823, 4.131, 20.872], [0.041, 8.045, 16.861], [3.3, 9.034, 18.672], [1.572, 9.426, 22.826], [1.626, 5.322, 19.15], [8.549, 5.224, 19.306], [3.324, 9.38, 20.871], [10.324, 2.882, 22.456], [1.33, 6.608, 17.332], [1.573, 5.546, 21.356], [1.572, 6.986, 22.88], [3.85, 4.49, 14.41], [10.108, 9.343, 14.876], [8.58, 6.487, 17.218], [5.447, 4.144, 10.387], [0.777, 6.941, 11.744], [3.663, 2.126, 13.53], [6.851, 10.352, 13.079], [5.264, 6.082, 12.635], [6.883, 2.182, 13.016], [10.348, 5.142, 17.139], [3.19, 7.502, 17.296], [2.828, 8.972, 13.83], [10.239, 3.713, 15.159]]}, "structure_after_r2SCAN": {"cell_angstrom": [10.5, 10.5, 28.0], "elements": "O O Si O O O O O O O Si O O O Si Si O O Si Si O O Si Si O O Si O Si Si O Si Si Si Si Si O Si Si O Si O Si O O O O O Si O O O O O O Si O O O O O O O Si O O Si O O O O O Hf O O Hf O O O O O Hf Hf Hf O Hf O O O O Hf O O O Hf O O Hf Hf O O O O O O O Hf O O O Hf Hf Hf O O O O O O O O Hf O O O Hf Hf Hf O Hf O Hf O O Hf O O O O Hf Hf Hf O O Na Na Na Na Na Na O O O O Na Na", "tags": "010111010010110100001001011111000111000000000101000011110111110111111000211212212211112222212211112211211212211121122121221121121222211211221221111111111111", "positions_angstrom": [[8.918, 8.432, 8.298], [4.327, 8.486, 11.733], [9.775, 1.052, 7.064], [0.706, 9.056, 13.037], [8.015, 6.705, 10.034], [5.496, 0.286, 10.971], [4.837, 8.443, 7.896], [8.93, 10.369, 12.722], [6.283, 1.078, 8.512], [0.777, 1.049, 6.477], [4.31, 6.931, 11.397], [5.702, 6.305, 5.468], [0.511, 0.256, 10.968], [4.943, 6.594, 9.907], [7.134, 6.383, 6.34], [5.052, 5.848, 14.088], [3.78, 4.45, 5.213], [2.109, 9.531, 5.352], [1.842, 8.138, 6.194], [5.511, 2.351, 7.866], [9.682, 8.506, 10.918], [2.535, 3.349, 7.166], [4.111, 5.93, 5.863], [8.474, 5.153, 10.135], [6.579, 3.515, 7.643], [6.382, 4.997, 14.388], [0.53, 1.353, 9.823], [7.736, 1.624, 10.606], [10.19, 9.719, 11.998], [8.52, 8.284, 9.842], [4.159, 5.885, 7.487], [8.142, 3.76, 7.366], [2.794, 3.078, 8.736], [2.414, 5.066, 15.33], [2.67, 4.561, 11.298], [10.431, 3.809, 11.54], [8.94, 2.442, 6.765], [2.239, 0.499, 6.05], [9.228, 8.556, 6.707], [8.087, 7.658, 5.938], [5.133, 6.892, 8.33], [8.111, 5.044, 6.34], [3.501, 2.99, 5.902], [4.367, 2.756, 8.935], [4.866, 2.257, 6.392], [0.064, 2.8, 10.341], [2.849, 6.98, 5.544], [3.868, 3.689, 11.742], [3.508, 9.333, 8.225], [3.264, 0.193, 7.331], [6.653, 6.576, 7.882], [2.259, 8.384, 7.762], [7.384, 9.468, 9.951], [9.878, 5.227, 10.95], [1.318, 4.244, 12.223], [4.039, 10.05, 11.253], [0.204, 7.961, 6.25], [2.373, 4.333, 9.674], [3.326, 0.266, 12.432], [3.108, 5.618, 16.79], [2.834, 6.222, 11.435], [1.563, 3.679, 15.476], [8.663, 4.085, 8.876], [6.761, 0.47, 9.98], [3.415, 9.769, 9.755], [7.467, 4.234, 11.059], [7.83, 2.763, 11.78], [1.981, 1.738, 9.186], [9.285, 3.144, 12.482], [9.102, 10.183, 6.455], [2.8, 1.732, 5.119], [9.939, 0.973, 8.684], [10.166, 8.89, 22.188], [6.78, 11.142, 16.973], [6.6, 3.252, 16.908], [6.666, 3.642, 22.19], [1.221, 3.526, 18.447], [1.419, 4.936, 22.562], [3.166, 2.167, 20.801], [5.197, 8.757, 18.11], [10.165, 10.142, 20.604], [3.166, 3.641, 22.188], [4.962, 1.965, 17.272], [10.2, 9.91, 18.36], [1.353, 8.766, 18.707], [4.749, 7.091, 17.063], [8.416, 2.497, 22.615], [3.166, 7.418, 20.803], [6.667, 7.417, 20.802], [8.415, 10.186, 22.562], [8.417, 6.305, 21.09], [8.471, 0.851, 18.965], [10.167, 7.42, 20.799], [1.415, 2.495, 22.613], [1.602, 2.038, 17.164], [6.505, 6.106, 17.034], [4.875, 11.2, 18.925], [10.155, 4.909, 18.554], [3.166, 8.891, 22.19], [4.916, 2.495, 22.614], [5.097, 1.989, 15.194], [8.418, 8.879, 18.376], [10.166, 2.168, 20.802], [1.552, 6.394, 14.974], [4.889, 7.168, 14.997], [4.917, 7.745, 22.614], [6.64, 3.103, 14.794], [6.665, 10.141, 20.606], [10.165, 4.892, 20.608], [10.235, 1.046, 16.878], [6.787, 9.916, 18.57], [8.367, 1.948, 17.166], [6.668, 8.89, 22.189], [3.103, 11.11, 16.864], [8.507, 2.566, 15.26], [4.912, 4.936, 22.563], [8.413, 4.937, 22.564], [3.323, 3.075, 17.17], [6.666, 2.168, 20.803], [5.043, 3.528, 18.795], [8.419, 7.745, 22.615], [4.916, 1.055, 21.09], [8.647, 3.579, 18.254], [1.493, 0.806, 18.869], [3.166, 4.891, 20.605], [3.216, 4.528, 18.577], [6.747, 4.748, 18.438], [1.415, 1.055, 21.087], [4.693, 6.063, 18.889], [4.916, 6.305, 21.09], [4.916, 10.185, 22.563], [8.415, 1.056, 21.09], [6.666, 4.89, 20.607], [-0.067, 8.751, 16.624], [3.138, 9.802, 18.391], [1.414, 10.186, 22.561], [1.447, 6.091, 18.899], [8.404, 5.974, 19.027], [3.166, 10.14, 20.605], [10.166, 3.641, 22.19], [1.231, 7.318, 17.076], [1.415, 6.306, 21.09], [1.415, 7.745, 22.615], [3.719, 4.897, 14.332], [10.018, 10.106, 14.781], [8.456, 7.229, 16.929], [5.416, 4.219, 10.412], [0.797, 6.882, 12.669], [3.617, 2.244, 13.414], [6.764, 10.566, 13.086], [5.223, 6.212, 12.495], [6.761, 2.391, 12.884], [10.238, 5.871, 16.854], [3.034, 8.307, 16.893], [2.761, 9.114, 14.027], [9.977, 4.368, 15.03]]}, "run_times": ["melt and quench of 2 cells with the learned potential PET-MAD, 64 runs (156 atoms): 2,113 to 5,849 s each on 4 vCPUs (AMD EPYC, Intel Xeon).", "r²SCAN relaxation, 127 runs (156 atoms): 108 to 734 s each on 16 vCPUs (AMD EPYC, Intel Xeon).", "HSE06 single point, 4 runs (156 atoms): 373 to 751 s each on 16 vCPUs (AMD EPYC, Intel Xeon)."]}